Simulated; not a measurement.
{"material": "amorphous Y₂O₃", "defect": "Ta in place of Y", "method": "These results are calculated by density functional theory, in the hybrid HSE06 unless a key names another functional. The film is modelled by 6 periodic cells, with no surface, which were chosen from 12 for a low energy and a wide gap. First the learned potential PET-MAD-S 1.6 quenched them from the melt at about 600 K/ps, with springs to keep hot anions from pairing. r²SCAN then aged each by keeping whichever of over 100 local disturbances lowered it, and r²SCAN+rVV10 relaxed it to zero stress. Plain r²SCAN then relaxed its atoms once more. Each site is a random Y atom of a cell. The film only relaxes about the defect, and isn't melted or annealed with it, so an impurity that was there during growth may be bonded otherwise. Our plane-wave PAW DFT code relaxed each charge at fixed volume and spin, first in r²SCAN (500 eV) from distorted starts and from the neighbouring charges' structures, and then in HSE06 (450 eV) from the best of those, at the k-point (¼, ¼, ¼), with Γ too for the band edges. Spin–orbit coupling and zero-point motion are left out. Charged cells have Kumagai and Oba's correction, and vertical levels that of Gake et al., both in our own code, with the film's dielectric constants from perturbation theory in r²SCAN, at Γ in one to three of its cells. A carrier that is trapped away from the defect gets a point charge of its own, even in a neutral cell. Where such a neutral has one pair and no spin, the defect's point charge is shifted by the dipole of the ions' moves. With a distant carrier the correction is rough, and can be off by more than the error stated below.", "known_error": "In our tests, mostly on vacancies, H and main-group guests in oxides and nitrides, a site's thermodynamic level in HSE06 moved by 0.05 eV in VASP at the same structures (root mean square), by 0.2 in a cell four times as large, and by 0.2 with 60% more starts, which moved a mean of six sites by 0.1. Most hardly moved, and a few by 1 eV or more. Those starts moved HSE06's vertical levels by 0.4 eV, and formation energies in both HSE06 and r²SCAN by 0.2, apart from two sites in Si₃N₄. Where we compared them, HSE06's gaps of such cells lay from about 1.5 eV under measured ones (SiO₂ and AlN) to about 1 over (Nb₂O₅), so whether a level near an edge is in a real film's gap isn't settled.", "check_against_measurements": "In HSE06, eleven vertical levels in amorphous oxides were 0.9 eV from measured absorption, photoemission and detrapping energies (root mean square), which misses our bar of 0.6, though an absorption also has the attraction that these leave out. The error in a change was 1.2 eV, against 2.1 for predicting none. HSE06's thermodynamic levels in two silicate glasses failed against redox potentials in melts: under 80% of pairs were in order, and changes were worse than predicting none. A melt compensates each charge and these cells don't, and the errors follow the defect's charge, by about 1 eV for each unit.", "definitions": "A level is the Fermi level at which two relaxed charges are equal in energy, whatever barrier lies between them. A vertical level keeps the atoms of its first charge, and has no attraction between electron and hole. Each method's edges are its own highest filled and lowest empty levels of the same cell with nothing added. They can be tail states, and they and the film's own traps can lie on the miscoordinated atoms that a fast quench leaves. U is the level at which a charge gains an electron less that at which it loses one. It is given only at sites where every carrier is on or beside the defect, and the spin on the Ta changes in both steps with no bond between anions made or broken, so its mean needn't be the difference of the mean levels. A carrier counts as spread if under about half of it lies in a sphere of 15 atoms' volume. So small a cell can't hold a shallow, hydrogen-like state. A state with no unpaired electron is spin-restricted. Each method has its own state of each charge, which is the lowest that it found before any correction, except that one with a spread carrier has to be 0.7 eV lower to count, and one with a carrier trapped elsewhere 0.5 eV. Charges that weren't tried can be lower, as the film itself can trap further carriers. A bond is any contact within 0.45 Å of the covalent radii's sum that no third atom bridges at over 80°. But two cations, or two anions, that have two N or O neighbours in common count as bonded only if they share a filled orbital near the gap. Formation energies have the Fermi level at the method's own valence edge, and exchange atoms with bcc Ta and hcp Y. They leave out what the glass itself gained, where undoing the defect shows a gain. If the Ta held all the change, its formal valence would be the charge plus 3. An atom's spin or share is that in its Voronoi cell. Where a state lists contacts between the film's cations, two that have an N or O neighbour in common appear only if they share a filled orbital near the gap. A real bond can be missing from that list.", "charges_tried": ["+2", "+1", "0", "−1"], "site": "6 of 6", "place_angstrom": [9.89, -0.1, 2.38], "bonds_of_the_Y_that_was_there_in_r2scan": "O at 2.21, O at 2.24, O at 2.25, O at 2.26, O at 2.37, O at 2.38 Å", "the_host_cells_atoms_by_number_of_bonds_in_r2scan": {"O": {"3": 6, "4": 49, "5": 8}, "Y": {"5": 8, "6": 24, "7": 10}}, "structure_before_relaxing_made_from_the_r2scan_host": {"lattice_angstrom": [[11.605, -0.215, 0.183], [-0.215, 11.305, 0.391], [0.176, 0.379, 11.772]], "positions_angstrom": {"O1": [-0.41, 0.93, 12.12], "O2": [6.47, 3.55, 2.12], "O3": [4.42, 1.13, 8.62], "O4": [11.68, 0.71, 3.46], "O5": [8.88, 2.9, -0.3], "O6": [1.23, 11.81, 10.19], "O7": [3.0, 3.74, 3.3], "O8": [2.15, 9.4, 5.01], "O9": [9.16, 2.16, 5.66], "O10": [8.47, 10.74, 4.76], "O11": [7.64, 7.24, 1.96], "O12": [4.98, 7.55, 0.39], "O13": [8.04, 4.28, 8.83], "O14": [4.86, 3.92, 7.53], "O15": [8.66, 6.51, 5.47], "O16": [3.49, 5.86, 12.77], "O17": [0.85, 2.41, 6.83], "O18": [4.83, 4.09, 11.11], "O19": [11.3, 9.47, 8.98], "O20": [5.01, 6.1, 3.46], "O21": [5.11, 1.3, 1.24], "O22": [7.23, 9.46, 10.69], "O23": [4.6, -0.33, 10.94], "O24": [2.34, 4.78, 6.67], "O25": [6.36, 1.34, 4.34], "O26": [8.98, 1.95, 2.37], "O27": [11.36, -3.45, 5.2], "O28": [9.47, 0.13, 8.79], "O29": [1.27, 5.85, 9.19], "O30": [10.18, 9.02, 3.08], "O31": [7.47, 10.83, 1.96], "O32": [4.38, 6.94, 6.11], "O33": [2.37, 1.24, 0.44], "O34": [9.74, 6.92, 9.36], "O35": [5.02, 9.41, 8.68], "O36": [10.98, -0.19, 6.25], "O37": [11.0, 2.53, 9.35], "O38": [3.23, 0.76, 3.18], "O39": [2.44, 7.26, 3.02], "O40": [6.64, 6.77, 8.23], "O41": [6.85, 1.7, 10.5], "O42": [1.17, 6.44, 0.11], "O43": [11.4, 6.46, 3.01], "O44": [8.24, 9.14, 7.31], "O45": [4.02, 2.17, 5.59], "O46": [4.13, 6.34, 9.62], "O47": [10.5, 8.8, 11.59], "O48": [11.62, 3.65, 3.72], "O49": [10.12, 5.8, 12.34], "O50": [1.66, 9.56, 1.69], "O51": [8.98, 4.79, 3.36], "O52": [2.45, 3.23, 9.67], "O53": [2.2, -0.04, 7.03], "O54": [4.93, 9.97, 5.59], "O55": [4.92, 9.47, 2.63], "O56": [7.24, 1.13, 7.72], "O57": [1.97, 8.42, 8.15], "O58": [10.48, 4.89, 6.88], "O59": [6.31, 4.12, 5.04], "O60": [6.84, 8.33, 4.67], "O61": [0.95, 3.95, 12.55], "O62": [1.82, 8.77, -0.97], "O63": [6.85, 6.02, 11.0], "Y64": [6.01, 2.39, 6.48], "Y65": [12.11, 10.28, 11.99], "Y66": [0.63, 9.45, 6.77], "Y67": [9.24, 9.2, 9.6], "Y68": [11.25, 1.9, 5.21], "Y69": [2.97, 6.59, 7.81], "Y70": [7.95, 2.93, 3.99], "Y71": [4.27, 2.02, 10.8], "Y72": [4.12, 8.07, 4.18], "Y73": [10.21, 3.65, 1.7], "Y74": [6.04, 11.23, 9.72], "Y75": [6.54, 8.94, 1.12], "Y76": [1.57, 5.32, 2.31], "Y77": [12.02, 4.1, 8.07], "Y78": [7.13, 6.16, 3.88], "Y79": [2.92, 10.37, 9.27], "Y80": [4.12, 4.8, 5.22], "Y81": [8.73, 6.05, 7.61], "Y82": [3.48, 10.9, 1.71], "Y83": [4.79, 2.4, 3.14], "Y84": [0.05, 0.7, 8.11], "Y85": [0.46, 7.74, 9.99], "Y86": [3.21, 11.25, 5.59], "Y87": [0.73, 8.62, 3.51], "Y88": [3.0, 2.51, 7.56], "Y89": [2.8, 7.74, 0.74], "Y90": [7.24, 1.73, 0.84], "Y91": [6.44, 10.56, 4.01], "Y92": [8.85, 5.36, 10.76], "Y93": [1.61, 2.08, 2.36], "Y94": [0.57, 1.98, -0.86], "Y95": [9.12, 8.68, 5.16], "Y96": [5.59, 5.66, 12.82], "Y97": [9.82, 7.26, 1.63], "Y98": [5.84, 4.81, 9.26], "Y99": [2.65, 5.15, 10.88], "Y100": [10.55, 5.49, 4.78], "Y101": [6.04, 8.44, 6.84], "Y102": [8.75, 2.23, 9.43], "Y103": [8.59, 11.41, 6.92], "Y104": [5.78, 7.83, 10.08], "Ta105": [9.89, -0.1, 2.38]}}, "gap_in_hse06_ev": 5.1, "gap_in_r2scan_ev": 4.08, "levels": [{"charges": "+2/+1", "above_valence_edge_in_hse06_ev": 4.43, "below_conduction_edge_in_hse06_ev": 0.67, "above_valence_edge_in_r2scan_ev": 3.67}, {"charges": "+1/0", "above_valence_edge_in_hse06_ev": 4.41, "below_conduction_edge_in_hse06_ev": 0.7, "above_valence_edge_in_r2scan_ev": 3.52, "notes_on_hse06": ["Here a carrier lies mainly on the film's atoms beyond the defect's first neighbours at charge 0, in a trap that the film has anyway or that the defect made."]}, {"charges": "0/−1", "above_valence_edge_in_hse06_ev": 4.7, "below_conduction_edge_in_hse06_ev": 0.4, "above_valence_edge_in_r2scan_ev": 3.93, "notes_on_hse06": ["Here a carrier lies mainly on the film's atoms beyond the defect's first neighbours at charge 0 and −1, in a trap that the film has anyway or that the defect made."]}, {"charges": "+2/0", "above_valence_edge_in_hse06_ev": 4.42, "below_conduction_edge_in_hse06_ev": 0.68, "above_valence_edge_in_r2scan_ev": 3.6, "notes_on_hse06": ["Here a carrier lies mainly on the film's atoms beyond the defect's first neighbours at charge 0, in a trap that the film has anyway or that the defect made."]}], "vertical_levels": [{"from_charge": "+1", "to_charge": "+2", "above_valence_edge_in_hse06_ev": 3.24, "below_conduction_edge_in_hse06_ev": 1.87}], "states_in_hse06": [{"charge": "+2", "unpaired_electrons": 0, "lowest_of_the_charges_tried_at_fermi_levels": "below 4.42 eV", "formation_energy_in_r2scan_ev": -2.71, "correction_included_in_hse06_ev": 0.37, "bonds_of_the_added_Ta": "O at 1.96, O at 1.97, O at 1.98, O at 2.02, O at 2.09, O at 2.09 Å", "unpaired_electrons_tried_in_either_method": [0], "starts": {"HSE06": 1, "r²SCAN": 8}, "largest_force_ev_per_angstrom": 0.036, "relaxed_positions_of_atoms_that_moved_over_0.15_angstrom": {"O1": [-0.59, 0.87, 12.28], "O4": [11.47, 0.69, 3.3], "O10": [8.67, 10.82, 4.54], "O11": [7.83, 7.31, 2.03], "O18": [4.7, 3.94, 11.05], "O21": [5.62, 0.79, 1.99], "O23": [4.56, -0.14, 10.95], "O25": [6.51, 1.26, 4.65], "O26": [9.06, 1.79, 2.44], "O30": [10.35, 9.33, 2.88], "O31": [7.9, 10.72, 1.96], "O41": [7.03, 1.56, 10.62], "O44": [8.19, 9.24, 7.18], "O50": [1.81, 9.56, 1.71], "O52": [2.23, 3.24, 9.61], "Y71": [3.88, 2.0, 10.56], "Y83": [4.86, 2.34, 3.35], "Y88": [2.93, 2.6, 7.42], "Y94": [0.39, 2.01, -0.84], "Y97": [9.96, 7.3, 1.55]}}, {"charge": "+1", "unpaired_electrons": 1, "carriers": "on or beside the defect", "formation_energy_in_r2scan_ev": 0.96, "correction_included_in_hse06_ev": 0.09, "bonds_of_the_added_Ta": "O at 1.99, O at 2.04, O at 2.09, O at 2.10, O at 2.16, O at 2.19 Å", "atoms_with_most_spin": [{"atom": "Ta105", "spin": 0.68}], "other_minima": [{"uncorrected_energy_over_this_in_hse06_ev": -0.23, "unpaired_electrons": 1, "carriers": "some trapped elsewhere in the film"}], "unpaired_electrons_tried_in_either_method": [1], "starts": {"HSE06": 3, "r²SCAN": 13}, "largest_force_ev_per_angstrom": 0.027, "relaxed_positions_of_atoms_that_moved_over_0.15_angstrom": {"O4": [11.48, 0.66, 3.34], "O10": [8.59, 10.8, 4.64], "O11": [7.79, 7.25, 2.01], "O21": [5.61, 0.79, 1.96], "O23": [4.56, -0.16, 10.93], "O25": [6.47, 1.28, 4.63], "O30": [10.35, 9.18, 2.9], "O31": [7.88, 10.68, 1.98], "O41": [6.98, 1.58, 10.6], "Y71": [4.0, 2.02, 10.57], "Y83": [4.85, 2.33, 3.33], "Y88": [2.94, 2.59, 7.44]}}, {"charge": "0", "unpaired_electrons": 2, "carriers": "some trapped elsewhere in the film", "lowest_of_the_charges_tried_at_fermi_levels": "above 4.42 eV and below 4.70 eV", "formation_energy_in_r2scan_ev": 4.48, "correction_included_in_hse06_ev": 0.06, "bonds_of_the_added_Ta": "O at 1.96, O at 1.98, O at 1.98, O at 2.02, O at 2.05, O at 2.10 Å", "atoms_with_most_spin": [{"atom": "Y103", "spin": 0.24, "from_the_added_atom_angstrom": 4.4, "bonds": "O at 2.27, O at 2.27, O at 2.29, O at 2.29, O at 2.40, O at 2.53 Å"}, {"atom": "Y95", "spin": 0.23, "from_the_added_atom_angstrom": 3.5, "bonds": "O at 2.19, O at 2.24, O at 2.29, O at 2.29, O at 2.29, O at 2.89 Å"}, {"atom": "Y101", "spin": 0.2, "from_the_added_atom_angstrom": 6.0, "bonds": "O at 2.31, O at 2.32, O at 2.32, O at 2.35, O at 2.40, O at 2.50 Å"}, {"atom": "Y97", "spin": 0.2, "from_the_added_atom_angstrom": 4.1, "bonds": "O at 2.10, O at 2.25, O at 2.25, O at 2.26, O at 2.45 Å"}], "other_minima": [{"uncorrected_energy_over_this_in_hse06_ev": 0.11, "unpaired_electrons": 0}, {"uncorrected_energy_over_this_in_hse06_ev": 0.54, "unpaired_electrons": 2, "carriers": "on or beside the defect"}], "unpaired_electrons_tried_in_either_method": [0, 2], "starts": {"HSE06": 9, "r²SCAN": 22}, "largest_force_ev_per_angstrom": 0.027, "relaxed_positions_of_atoms_that_moved_over_0.15_angstrom": {"O1": [-0.62, 0.93, 12.26], "O3": [4.39, 1.17, 8.44], "O4": [11.48, 0.69, 3.31], "O5": [9.0, 2.93, -0.17], "O10": [8.73, 10.79, 4.53], "O11": [7.55, 7.14, 1.79], "O15": [8.59, 6.51, 5.64], "O18": [4.63, 3.79, 10.81], "O20": [5.16, 6.14, 3.46], "O21": [5.62, 0.81, 1.95], "O23": [4.55, -0.15, 10.92], "O25": [6.48, 1.31, 4.57], "O26": [9.06, 1.8, 2.46], "O30": [10.48, 9.4, 2.75], "O31": [7.92, 10.7, 1.98], "O34": [9.71, 6.92, 9.52], "O41": [7.15, 1.41, 10.68], "O44": [8.41, 9.05, 7.34], "O50": [1.84, 9.56, 1.71], "O52": [2.15, 3.22, 9.55], "O54": [4.84, 9.91, 5.41], "O56": [7.32, 1.32, 7.89], "O59": [6.23, 3.98, 4.99], "O63": [6.72, 5.91, 11.04], "Y64": [5.94, 2.28, 6.56], "Y65": [12.13, 10.29, 12.15], "Y71": [3.74, 1.91, 10.47], "Y78": [7.3, 6.31, 3.9], "Y83": [4.86, 2.36, 3.31], "Y88": [2.92, 2.62, 7.37], "Y94": [0.34, 2.02, -0.83], "Y96": [5.66, 5.8, 13.01], "Y100": [10.51, 5.64, 4.82], "Y101": [6.11, 8.6, 6.85]}}, {"charge": "−1", "unpaired_electrons": 1, "carriers": "some trapped elsewhere in the film", "lowest_of_the_charges_tried_at_fermi_levels": "above 4.70 eV", "formation_energy_in_r2scan_ev": 8.41, "correction_included_in_hse06_ev": 0.1, "bonds_of_the_added_Ta": "O at 2.00, O at 2.03, O at 2.07, O at 2.09, O at 2.17, O at 2.19 Å", "atoms_with_most_spin": [{"atom": "Ta105", "spin": 0.67}, {"atom": "Y103", "spin": 0.23, "from_the_added_atom_angstrom": 4.4, "bonds": "O at 2.27, O at 2.29, O at 2.30, O at 2.30, O at 2.41, O at 2.42 Å"}, {"atom": "Y95", "spin": -0.21, "from_the_added_atom_angstrom": 3.5, "bonds": "O at 2.20, O at 2.21, O at 2.28, O at 2.30, O at 2.31 Å"}, {"atom": "Y101", "spin": 0.2, "from_the_added_atom_angstrom": 6.0, "bonds": "O at 2.31, O at 2.31, O at 2.32, O at 2.36, O at 2.39, O at 2.52 Å"}], "other_minima": [{"uncorrected_energy_over_this_in_hse06_ev": 0.0, "unpaired_electrons": 3, "carriers": "some away from the defect"}, {"uncorrected_energy_over_this_in_hse06_ev": 0.14, "unpaired_electrons": 3}, {"uncorrected_energy_over_this_in_hse06_ev": 0.21, "unpaired_electrons": 1}, {"uncorrected_energy_over_this_in_hse06_ev": 0.56, "unpaired_electrons": 3}, {"uncorrected_energy_over_this_in_hse06_ev": 0.56, "unpaired_electrons": 1}], "unpaired_electrons_tried_in_either_method": [1, 3], "starts": {"HSE06": 7, "r²SCAN": 22}, "largest_force_ev_per_angstrom": 0.018, "relaxed_positions_of_atoms_that_moved_over_0.15_angstrom": {"O1": [-0.53, 0.97, 12.21], "O3": [4.43, 1.21, 8.41], "O4": [11.51, 0.68, 3.32], "O5": [8.97, 2.94, -0.18], "O10": [8.64, 10.79, 4.64], "O11": [7.56, 7.12, 1.78], "O15": [8.59, 6.5, 5.64], "O18": [4.67, 3.81, 10.82], "O20": [5.16, 6.14, 3.46], "O21": [5.65, 0.81, 1.97], "O23": [4.56, -0.15, 10.89], "O25": [6.47, 1.31, 4.6], "O26": [9.03, 1.85, 2.49], "O30": [10.63, 9.31, 2.57], "O31": [7.93, 10.64, 2.02], "O41": [7.16, 1.38, 10.69], "O44": [8.41, 9.03, 7.33], "O50": [1.89, 9.57, 1.71], "O52": [2.2, 3.23, 9.53], "O54": [4.85, 9.91, 5.42], "O56": [7.34, 1.37, 7.89], "O58": [10.53, 5.03, 6.93], "O59": [6.22, 3.98, 4.99], "O63": [6.73, 5.94, 11.04], "Y64": [5.92, 2.28, 6.58], "Y65": [12.07, 10.26, 12.23], "Y71": [3.8, 1.93, 10.46], "Y78": [7.3, 6.3, 3.89], "Y82": [3.63, 10.98, 1.73], "Y83": [4.87, 2.37, 3.31], "Y88": [2.91, 2.63, 7.37], "Y90": [7.38, 1.69, 0.92], "Y94": [0.4, 1.99, -0.82], "Y96": [5.66, 5.8, 13.01], "Y100": [10.51, 5.64, 4.82], "Y101": [6.1, 8.6, 6.86]}}]}